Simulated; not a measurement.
{"formula": "MgCdGe2As4", "space_group": "I-4", "property": "point defect", "of": {"defect": "Li on Cd's site"}, "method": {"name": "r²SCAN+rVV10 supercell at one k-point, searched from several starting structures in PBEsol, corrected for its size, and set against HSE06's band edges", "program": "VASP 6.6.1, with our DFT code for the band edges and the permittivity, and pydefect 0.10.1 for the correction", "known_error": "Twenty-four acceptors' levels were 0.26 eV from measured ones on average, and mostly too deep; formation energies were 0.5 eV off for Schottky and Frenkel pairs, nearly all in halides, and a like calculation of neutral oxygen vacancies was 0.8 eV off."}, "notes": ["Charges from +1 to −1 were calculated, in a supercell of 48 atoms whose images lie 10.9 Å apart. There, at one mean-value k-point, away from Γ, VASP relaxed nine defect structures with PBEsol, and then, with r²SCAN+rVV10, the best at each charge that the defect held. A relaxation stops, often at its first step in the second functional, once it is predicted to gain under 4 meV more in the first or 8 meV in the second, and that gain is counted. One that runs out of steps may have up to 50 meV left. The size correction (after Kumagai and Oba) uses a static permittivity of 13.7 to 13.9 by axis.", "Only the nearest neighbours are listed, so longer bonds may be left out."], "caution": "The crystal's structure or ground state is in some doubt; see the notes after the results.", "structure": {"cell": {"a": 5.949, "c": 11.142}, "sites": [["Mg", "2a", 0, 0, 0], ["Cd", "2c", 0, 0.5, 0.25], ["Ge", "2b", 0, 0, 0.5], ["Ge", "2d", 0, 0.5, 0.75], ["As", "8g", 0.2232, 0.2532, 0.6232]], "relaxed_in": "r²SCAN+rVV10", "starting_structure": "a calculated one from the Open Quantum Materials Database"}, "values": {"host_band_gap_eV": 1.11, "stable_charges": [0, -1], "transition_levels": [{"charges": "0/-1", "above_valence_band_eV": 0.02, "below_conduction_band_eV": 1.09, "kind": "shallow acceptor"}], "formation_energy_with_fermi_level_at_valence_band_top_eV": {"+1": 1.86, "0": 1.1, "-1": 1.12}, "formation_energy_with_fermi_level_in_mid_gap_eV": 0.56, "growth_for_these_energies": {"favours_the_defect": "most", "chemical_potentials_from_elements_at_0_K_eV": {"Li": -1.33, "Cd": -0.35}, "in_equilibrium_with": ["the phases into which the crystal would decompose, in its place", "solid GeAs₂ from the Materials Project", "solid GeAs from the Materials Project", "solid Mg₃As₂ from the Materials Project", "solid CdGeAs₂ from the Materials Project", "solid LiMgAs from the Materials Project"]}}, "ground_state": {"method": "r²SCAN+rVV10", "program": "our DFT code", "energy_above_hull_meV_per_atom": 6, "magnetic_order": "none"}, "notes_on_the_results": {"notes": ["Aligned by the mean electrostatic potential, HSE06's valence-band top lies 0.16 eV below r²SCAN+rVV10's, and its conduction-band bottom 0.18 eV above r²SCAN+rVV10's, whose gap is 0.78 eV with the supercell's settings. Unless it is said below, a deep level stays put while those edges move, so its depth changes by that edge's shift.", "The level (0/−1) is shallow: no deeper state of its hole was found by a search that began in PBEsol, and a hydrogen-like model with a calculated band mass of 0.33 free-electron masses binds it by roughly 0.024 eV. No positive state was found to be stable in the gap (though the crossing (+1/−1) lies only 0.37 eV inside the valence band).", "At a charge of −1, it has 4 As at 2.51 Å, where Cd had 4 As at 2.64 Å.", "At a charge of +1 it or the atoms near it can rearrange, but the best such structure that was found misses being stable by 0.77 eV where it comes nearest: it has 4 As at 2.39 to 2.62 Å, where Cd had 4 As at 2.64 Å, and lies 0.5 Å off the site, and one As atom has moved 1.0 Å off its site, and two As have formed a bond of 2.58 Å.", "These energies put the crystal 6 meV per atom above its competing phases of other formulas, which is within the functional's error, so it is taken as level with them, which narrows the chemical potentials' range or fixes them.", "The remaining notes are on the crystal's structure and ground state.", "At its size, the gap in r²SCAN+rVV10 is typically 20 to 40% too narrow, by our tests, and can be under half the real one."]}, "run_times": {"this_property": ["Our DFT code, r²SCAN single point, 2 runs (8 atoms): 10 s (4×4×4 k-mesh) and 13 s (200 k-points) on 4 vCPUs.", "Our DFT code, r²SCAN single point with band energies, 3 runs (8 atoms): from 9 s (128 k-points, bands at 3 k-points) to 23 s (128 k-points, bands at 97 k-points) on 4 vCPUs, summing to 45 s.", "Our DFT code, HSE06 single point with band energies (8 atoms, 75 k-points, bands at 2 k-points): 60 s on 16 vCPUs (AMD EPYC).", "Our DFT code, r²SCAN DFPT Γ-point phonons, permittivity and Born charges with their ground state (8 atoms, 200 k-points, further k-points of its own for the field's response): 2.7 min on 16 vCPUs (AMD EPYC).", "pydefect, finite-size charge corrections, 8 runs: 2 to 3 s each on 4 vCPUs, summing to 19 s.", "Its runs, timed or not, include those on the perfect crystal, and any on an element, but not those behind its hull of competing phases."]}}